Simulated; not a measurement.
{"formula": "RbReO4", "space_group": "I4_1/a", "property": "band gap", "method": {"name": "HSE06, without phonons or spin–orbit coupling, but for the values that name the coupling", "program": "dft"}, "notes": ["The change that spin–orbit coupling makes to the gap is from HSE06 made self-consistent with it."], "values": {"band_gap_eV": 5.82, "gap_type": "direct", "valence_top_at": "Γ", "conduction_bottom_at": "Γ", "least_direct_gap_eV": 5.82, "band_gap_with_spin_orbit_eV": 5.78, "least_direct_gap_with_spin_orbit_eV": 5.78}, "structure": {"origin_choice": 2, "cell": {"a": 5.89, "c": 12.98}, "sites": [["Rb", "4a", 0, 0.25, 0.125], ["Re", "4b", 0, 0.25, 0.625], ["O", "16f", 0.1181, 0.0399, 0.7012]], "relaxed_in": "r²SCAN", "starting_structure": "a calculated one from the Materials Project"}, "ground_state": {"method": "r²SCAN", "program": "dft", "energy_above_hull_meV_per_atom": 0, "band_gap_eV": 4.73, "band_gap_with_spin_orbit_eV": 4.7, "magnetic_order": "none"}, "notes_on_the_results": {"on_the_method": {"known_error": "In our tests on 35 oxides of early transition metals to which it gave over 4 eV, HSE06's gap was always wider than the measured one, mostly an edge of absorption, by 1.0 eV on average."}}, "run_times": {"this_property": ["HSE06 single point with band energies (12 atoms, 32 k-points, bands at 2 k-points): 9 s on 16 vCPUs (AMD EPYC).", "HSE06 single point (12 atoms, 16 k-points): 10 s on 16 vCPUs (Intel Xeon).", "HSE06+SOC single point (12 atoms, 16 k-points): 25 s on 16 vCPUs (Intel Xeon).", "Together these used 12 vCPU-minutes."]}}